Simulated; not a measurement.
{"formula": "CaIrO3", "space_group": "Cmcm", "property": "dilute substitutional solute", "of": {"solute": "Cu"}, "method": {"name": "r²SCAN supercell, relaxed in a fixed cell and corrected for its strain", "program": "dft", "known_error": "In pure non-magnetic metals, plain r²SCAN missed 22 measured heats of solution by 0.13 eV on average and up to 0.5, 32 changes of volume by 0.6 Å³ and up to 3.8, with transition metals' the worst, and 18 bindings with a vacancy by 0.07 eV and up to 0.2, and all three heats at saturation were 0.3 to 0.7 eV too high; no compound was checked; no magnet was checked in this functional."}, "notes": ["One atom of Cu took the place of one of Ir or Ca or O in an antiferromagnetic supercell of 100 atoms that repeats every 9.3 Å, and the atoms were relaxed in the fixed cell. Each of seven unlike sites was calculated.", "An element's sites are numbered in the order in which the structure lists them.", "The values leave out spin–orbit coupling.", "The remaining notes are on the crystal's structure and ground state.", "Without a U, r²SCAN can turn an insulating oxide or halide with moments into a metal.", "The magnetic orders were compared without spin–orbit coupling, which is strong on Ir, and can change which is lowest.", "r²SCAN can give a metal moments that are too large, or that the real one lacks, and can choose the wrong order."], "caution": "The crystal's structure or ground state is in some doubt; see the notes after the results.", "values": {"replaces": "Ir", "heat_of_solution_from_its_element_eV": 0.78, "chemical_potential_of_the_replaced_atom_for_that_heat_from_its_element_eV": -0.12, "heat_of_solution_at_saturation_eV": 0.96, "change_of_volume_Å3_per_solute_atom": -2.6, "solute_moment_μB": 0.8}, "structure": {"cell": {"a": 3.17, "b": 9.778, "c": 7.288}, "sites": [["Ca", "4c", 0, 0.2483, 0.25], ["Ir", "4a", 0, 0, 0], ["O", "4c", 0, 0.9217, 0.25], ["O", "8f", 0, 0.3745, 0.5506]], "relaxed_in": "r²SCAN", "starting_structure": "a measured one from the Crystallography Open Database"}, "ground_state": {"method": "r²SCAN", "program": "dft", "energy_above_hull_meV_per_atom": 0, "magnetic_order": "antiferromagnetic", "kind_of_order_is_decided_in_this_method": false}, "notes_on_the_results": {"notes": ["Its heat of solution on Ir is 0.78 eV, counted from fcc Cu (space group Fm-3m). That is for the growth of the host that favours the solute most, with a chemical potential, counted from the element at 0 K, of −0.12 eV for Ir, in equilibrium with solid IrO₂ from the Materials Project and solid Ca₅Ir₃O₁₂ from OQMD. The heat would be 1.21 eV on Ca, 1.22 eV on Ca, 3.68 eV on O2, 3.68 eV on O2, 4.15 eV on O1 and 4.20 eV on O1, in the growth that favours each. So those differences needn't be site preferences. The Cu prefers the site of Ir to that of Ca by 0.43 eV where the host is grown poorest in Ir or Ca or O. At saturation the heat on Ir is 0.96 eV, with chemical potentials, counted from the elements at 0 K, of −0.18 eV for Cu and −0.12 eV for Ir, in equilibrium with solid IrO₂ from the Materials Project, solid Ca₅Ir₃O₁₂ from OQMD and solid CuO from the Materials Project. That heat depends on how stable solid Ca₅Ir₃O₁₂ really is, for which only a predicted structure was used. The higher the heat at saturation, the less dissolves.", "With the Cu on Ir, relaxing moves the nearest atoms: 6 O by 0.02 Å outwards. The Cu stays on the site, and as nearest neighbours has 6 O at 2.00 to 2.06 Å. By the cell's stress and the host's bulk modulus, each atom of Cu would shrink the crystal by 2.6 Å³, or 23% of a mean atom's volume. The Cu has a moment of 0.84 μB. A real solute's may fluctuate or be screened, which this calculation can't show, and its size and heat depend on it. The cell has a net moment of 1.00 μB, along the solute's.", "On Ca the Cu would change the volume by −2.9 Å³, has a moment of 0.35 μB, and has 8 O at 2.02 to 2.78 Å. On Ca it would change the volume by −2.8 Å³, has a moment of 0.33 μB, and has 8 O at 2.01 to 2.62 Å. On O2 it would change the volume by +5.2 Å³, ends 0.73 Å off the site, has next to no moment, and has 2 O at 2.26 Å, 2 Ir at 2.44 Å and 3 Ca at 2.49 to 2.62 Å. On O2 it would change the volume by +5.2 Å³, ends 0.72 Å off the site, has next to no moment, and has 2 O at 2.26 Å, 2 Ir at 2.44 Å and 3 Ca at 2.49 to 2.62 Å.", "No site between the atoms was calculated. Each cell was relaxed again after the Cu had been pushed 0.3 Å off its place, so that no symmetry could hold it. That lowered the cell's energy by 1.36 eV for the lone Cu on O1 and 1.44 eV for the lone Cu on O1, and the results above are for those forms. A lower form may still have been missed. Zero-point motion and the entropy of vibrations are left out.", "The remaining notes are on the crystal's structure and ground state.", "Learned potentials relaxed some other structures of this formula and put them higher, and DFT didn't calculate them, so one may still be lower.", "The magnetic order is undecided, since the lowest states are too close to rank with confidence.", "Spin–orbit coupling takes the ground state's density of states at the Fermi level from 0.24 to 0.34 per eV per atom."]}, "run_times": {"this_property": ["Choice of a supercell: 2 s on 16 vCPUs (AMD EPYC).", "r²SCAN single point (20 atoms, 720 k-points, spin-polarised): 2.5 min on 16 vCPUs (AMD EPYC).", "r²SCAN single point, 27 runs (spin-polarised): from 87 s (100 atoms, 18 k-points) to 13 min (100 atoms, 144 k-points) on 16 vCPUs, summing to 1.8 h.", "r²SCAN single point, 2 runs (100 atoms, 144 k-points, spin-polarised): 6.3 to 8.9 min each on 32 vCPUs (AMD EPYC).", "r²SCAN relaxation in a fixed cell, 23 runs (100 atoms, 18 k-points, spin-polarised): from 74 s (4 steps) to 5.4 min (6 steps) on 16 vCPUs, summing to 76 min.", "Together these used 58 vCPU-hours.", "Its runs, timed or not, include those on the perfect crystal, but not any shared ones behind its elements' energies and its competing phases."]}}